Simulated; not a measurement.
{"formula": "Fe2NiCu", "space_group": "P4mm", "property": "magnetic ground state among collinear orders", "method": {"name": "r²SCAN", "program": "dft", "known_error": "On metals of V to Ni other than oxides and halides in our tests, it told rightly whether a magnet has a net moment or is an antiferromagnet in 82 of 96, made strong magnets' net moments 14% too large on average, and gave moments to 13 of 22 that have no magnetic order. Its competing phases and elements may have used any of our builds. Put on one zero, their energies agreed within 0.13 meV per atom in nine of ten, but about one magnetic run in fifty ended in another state."}, "notes": ["The moments are spins alone, and a site's is that within a sphere whose radius is about 0.4 of its atom's shortest bond.", "A label such as Fe1 counts that element's sites, in the structure's order.", "Moments that are too large can reverse the polarisation's sign, as they do in iron.", "r²SCAN puts the magnetic metals Cr, Fe and Co too low in energy beside many of their compounds, so one that has been made can seem unstable, most of all where that element is among its competing phases.", "In our tests r²SCAN made most magnetic metals' net moments too large, a few by over half. A weak moment can be several times too large, and even a large one may not be real."], "caution": "Some of these results are doubtful; see the notes after them.", "structure": {"cell": {"a": 2.495, "c": 7.362}, "sites": [["Fe", "1a", 0, 0, 0], ["Fe", "1b", 0.5, 0.5, 0.2624], ["Ni", "1a", 0, 0, 0.5022], ["Cu", "1b", 0.5, 0.5, 0.7429]], "relaxed_in": "r²SCAN", "starting_structure": "a calculated one from the Alexandria database"}, "values": {"magnetic_order": "ferromagnetic", "kind_of_order_is_decided_in_this_method": true, "net_moment_μB_per_formula_unit": 6.17, "magnetisation_T": 1.57, "site_moments_μB": {"Fe1": 2.92, "Fe2": 2.92, "Ni": 0.56, "Cu": 0.06}, "spin_polarisation_at_fermi_level_percent": -57, "list_of_orders": [{"order": "parallel spins", "energy_meV_per_magnetic_atom": 0}, {"order": "spins opposed in none of the Fe1–Fe1 pairs at 2.50 Å, none of the Fe2–Fe2 pairs at 2.50 Å, none of the Fe1–Fe2 pairs at 2.62 Å and all at 5.71 Å", "energy_meV_per_magnetic_atom": 7.3}, {"order": "spins opposed in none of the Fe1–Fe1 pairs at 2.50 Å, none of the Fe2–Fe2 pairs at 2.50 Å, all of the Fe1–Fe2 pairs at 2.62 Å and none at 5.71 Å", "energy_meV_per_magnetic_atom": 129}, {"order": "spins opposed in all of the Fe1–Fe1 pairs at 2.50 Å, none of the Fe2–Fe2 pairs at 2.50 Å, half of the Fe1–Fe2 pairs at 2.62 Å and half at 5.71 Å", "energy_meV_per_magnetic_atom": 191}]}, "ground_state": {"method": "r²SCAN", "program": "dft", "energy_above_hull_meV_per_atom": 86}, "notes_on_the_results": {"notes": ["By their coarse meshes of k-points, the list's energies can be several meV off.", "The polarisation is averaged over about 0.1 eV, and is negative since it favours the minority spin.", "This is the lowest state found from 14 collinear starts. The list's distances and energies, per Fe or Ni atom, are from rougher runs with fewer k-points, on the structure relaxed from parallel spins. With the two compared states relaxed and with the full k-points, the best other state lies 8.0 meV per Fe or Ni atom higher. The list leaves out further states, from +136 up."]}}